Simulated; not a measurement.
{"formula": "KMoP2O7", "space_group": "P2_1/c", "property": "altermagnetism and spin splitting", "method": {"name": "r²SCAN+U (U = 2.7 eV on Mo)", "program": "dft", "known_error": "Its classing of a given order agreed with a second analysis for all 137 antiferromagnets in our tests, so it is as sure as the calculated order and structure."}, "notes": ["In the calculated order, spins are opposed in all of the Mo–Mo pairs at 5.15 Å and in none at 5.18 Å. The real crystal's pattern can be another.", "The remaining notes are on the crystal's structure and ground state.", "The gap in r²SCAN+U may be too narrow, but a U on Mo or W can also open a gap in a crystal that is really a metal.", "r²SCAN+U can choose the wrong magnetic order, or give one to a crystal that really has none."], "values": {"is_altermagnet": false, "largest_spin_moment_within_a_sphere_μB": 1.74, "best_other_order_less_best_altermagnet_meV_per_magnetic_atom": -0.7}, "structure": {"cell": {"a": 7.395, "b": 10.463, "c": 8.411, "beta": 107.02}, "sites": [["K", "4e", 0.1738, 0.1753, 0.0591], ["Mo", "4e", 0.2333, 0.5996, 0.2602], ["P", "4e", 0.1318, 0.6011, 0.8259], ["P", "4e", 0.445, 0.6404, 0.6961], ["O", "4e", 0.0102, 0.0017, 0.2171], ["O", "4e", 0.0728, 0.7317, 0.7462], ["O", "4e", 0.1295, 0.5972, 0.0028], ["O", "4e", 0.3203, 0.6059, 0.5245], ["O", "4e", 0.345, 0.5739, 0.8229], ["O", "4e", 0.3574, 0.0847, 0.761], ["O", "4e", 0.4603, 0.7172, 0.2378]], "relaxed_in": "r²SCAN+U (U = 2.7 eV on Mo)", "starting_structure": "a measured one from the Crystallography Open Database"}, "ground_state": {"method": "r²SCAN+U", "program": "dft", "energy_above_hull_meV_per_atom": 0, "magnetic_order": "antiferromagnetic"}, "notes_on_the_results": {"notes": ["It isn't an altermagnet, since a translation takes one spin's atoms to the other's, which makes the two spins' bands the same at every k-point. Of the orders that were searched, the best altermagnet lies 0.7 meV per Mo higher. That compares the best order of each sort on the structure and k-points of the search's rougher runs, and so leaves out what each gains by relaxing."]}}